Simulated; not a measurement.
{"formula": "LaCuO2", "space_group": "P6_3/mmc", "property": "Bader charges", "method": {"name": "r²SCAN, with Bader's analysis of the density", "program": "our DFT code", "known_error": "In our tests on over 100 crystals, our DFT code's and VASP's mean charges of an element differed by 0.01 e in the median, and by about 0.3 e at most, in perchlorates, where our DFT code's match a calculation with all the electrons."}, "notes": ["A Bader charge is not an oxidation state: in a salt it's usually smaller, and in an alloy it also counts how the atoms share the space.", "Our own script averages the atoms' charges, and gives any maximum of the density on a bond between two like atoms of a non-metal or metalloid to those atoms.", "The remaining notes are on the crystal's structure and ground state.", "r²SCAN binds monovalent Cu in oxides too weakly against divalent Cu and the metal, by about 0.1 eV for each Cu atom in our test against measurement. So it makes Cu₂O unstable against CuO and Cu, though the real one is stable.", "r²SCAN puts Cu's and Ag's filled d levels too high, so such a compound's gap is typically 0.8 to 1.5 eV too narrow, and can close."], "structure": {"cell": {"a": 3.851, "c": 11.267}, "sites": [["La", "2a", 0, 0, 0], ["Cu", "2c", "1/3", "2/3", 0.25], ["O", "4f", "1/3", "2/3", 0.0907]], "relaxed_in": "r²SCAN", "starting_structure": "a calculated one from the Open Quantum Materials Database"}, "values": {"mean_charges_e": {"La": 2.14, "Cu": 0.51, "O": -1.33}, "mean_basin_volumes_Å3": {"La": 19.6, "Cu": 22.4, "O": 15.2}}, "ground_state": {"method": "r²SCAN", "program": "our DFT code", "energy_above_hull_meV_per_atom": 19, "magnetic_order": "none"}, "run_times": {"this_property": ["Our DFT code, r²SCAN single point with Bader charges (8 atoms, 400 k-points): 11 s on 4 vCPUs (AMD EPYC)."]}}